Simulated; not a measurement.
{"formula": "C4H6O2S2", "space_group": "P-1", "property": "Bader charges", "method": {"name": "r²SCAN+rVV10, with Bader's analysis of the density", "program": "our DFT code", "known_error": "In our tests on over 100 crystals, our DFT code's and VASP's mean charges of an element differed by 0.01 e in the median, and by about 0.3 e at most, in perchlorates, where our DFT code's match a calculation with all the electrons."}, "notes": ["Sites are numbered by element in the order of the structure's list, and are given only where an element's atoms differ by 0.05 e or more.", "A Bader charge is not an oxidation state: in a salt it's usually smaller, and in an alloy it also counts how the atoms share the space.", "Our own script averages the atoms' charges, and gives any maximum of the density on a bond between two like atoms of a non-metal or metalloid to those atoms.", "The remaining notes are on the crystal's structure and ground state.", "In a crystal of molecules, the gap in r²SCAN+rVV10 was typically 35 to 45% narrower than by G₀W₀ in our tests."], "values": {"mean_charges_e": {"C": 0.38, "H": 0.18, "O": -1.24, "S": -0.06}, "charges_of_unlike_sites_e": {"C1": 1.66, "C2": 0.04, "C3": -0.09, "C4": -0.1, "H1": 0.07, "H2": 0.08, "H3": 0.66, "H4": 0.08, "H5": 0.1, "H6": 0.09}, "mean_basin_volumes_Å3": {"C": 7.4, "H": 5.1, "O": 17.2, "S": 25.1}}, "structure": {"cell": {"a": 5.173, "b": 5.676, "c": 10.468, "alpha": 84.91, "beta": 90.05, "gamma": 71.25}, "sites": [["C", "2i", 0.0518, 0.2211, 0.1156], ["C", "2i", 0.1043, 0.3863, 0.2109], ["C", "2i", 0.1312, 0.3708, 0.786], ["C", "2i", 0.1574, 0.2479, 0.3455], ["H", "2i", 0.0578, 0.2223, 0.7582], ["H", "2i", 0.2245, 0.356, 0.4119], ["H", "2i", 0.2164, 0.9085, 0.0443], ["H", "2i", 0.2432, 0.3144, 0.8776], ["H", "2i", 0.2907, 0.4273, 0.1821], ["H", "2i", 0.3056, 0.0608, 0.3477], ["O", "2i", 0.1614, 0.7258, 0.9489], ["O", "2i", 0.2594, 0.0164, 0.1077], ["S", "2i", 0.1656, 0.7832, 0.6036], ["S", "2i", 0.3718, 0.4075, 0.6621]], "relaxed_in": "r²SCAN+rVV10", "starting_structure": "a measured one from the Crystallography Open Database"}, "ground_state": {"method": "r²SCAN+rVV10", "program": "our DFT code", "energy_above_hull_meV_per_atom": 133, "magnetic_order": "none"}, "notes_on_the_results": {"notes": ["The remaining notes are on the crystal's structure and ground state.", "Its volume ends 5% smaller than in the measured structure from which it began. The calculation leaves out thermal and zero-point expansion."]}, "run_times": {"this_property": ["Our DFT code, r²SCAN+rVV10 single point with Bader charges (28 atoms, 140 k-points): 20 s on 16 vCPUs (AMD EPYC)."]}}